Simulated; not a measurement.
{"formula": "NiCu3", "space_group": "Pnma", "property": "orbital make-up of the electronic states", "method": {"name": "r²SCAN, with Löwdin's projections of the states", "program": "our DFT code", "known_error": "In our tests on 61 crystals, our DFT code and VASP agreed within 0.05 eV on a centre and 1 point on a share nine times in ten, but another choice of orbitals often changes a share by 10 to 60% of itself, and typically moves a centre by 0.1 eV, or by 0.3 for an early metal's d and 0.7 for a metal's p."}, "notes": ["Our DFT code projects the states on free atoms' orbitals, made orthogonal by Löwdin's method, and our own script averages over energy, so counts and shares are approximate.", "A shell's centre is the mean energy of the middle 80% of its filled states, over all its element's atoms, and its marks are the means around their 10% and 90% points. Its count includes its share of the bonds, so a formally empty shell has one too.", "Energies are from the Fermi level, and states are counted down to −12 eV. A shell may have gaps between its marks, so its centre is a mean and needn't be a level. Weight in a distant band can pull a mark far out, and the centre too.", "Densities of states are of both spins, and are converged to about 5%, except beside narrow peaks and in dips. Those at the Fermi level are averaged over about 0.1 eV, so beside a steep edge they take in its tail.", "The rest of the states lies in shells that aren't named, such as most elements' outer s, or in no orbital, as between the atoms. Most metals' empty p shells aren't projected on, so their neighbours' counts and shares take in part of that weight."], "values": {"filled_shells": {"Ni 3d": {"electrons_per_atom": 9.0, "centre_eV": -1.5, "lower_mark_eV": -3.7, "upper_mark_eV": -0.5}, "Cu 3d": {"electrons_per_atom": 9.8, "centre_eV": -3.02, "lower_mark_eV": -4.6, "upper_mark_eV": -1.5}}, "states_at_the_fermi_level_per_eV_per_atom": 0.48, "mean_states_per_eV_per_atom_in_ranges_from_the_fermi_level": {"−1.5 to 0 eV": 1.48, "−0.3 to 0 eV": 0.59, "0 to 0.3 eV": 0.43, "0 to 1.5 eV": 0.33}, "shares_at_the_fermi_level_percent": {"Ni 3d": 52, "Cu 3d": 18, "the rest": 31}, "states_at_the_fermi_level_per_eV_per_atom_of_its_element": {"Ni 3d": 0.99, "Cu 3d": 0.11}}, "structure": {"cell": {"a": 4.328, "b": 8.221, "c": 5.009}, "sites": [["Ni", "4c", 0.0822, 0.25, 0.128], ["Cu", "4c", 0.0824, 0.25, 0.6242], ["Cu", "8d", 0.2477, 0.5006, 0.875]], "relaxed_in": "r²SCAN", "starting_structure": "a calculated one from the Alexandria database"}, "ground_state": {"method": "r²SCAN", "program": "our DFT code", "energy_above_hull_meV_per_atom": 29, "magnetic_order": "none"}, "notes_on_the_results": {"notes": ["Within 1.5 eV of the Fermi level the density of states, per eV and atom and averaged over about 0.1 eV, is highest (2.23) at −1.20 eV. Within 1.5 eV of the Fermi level it is lowest (0.26) at the upper end of that range."]}, "run_times": {"this_property": ["Our DFT code, r²SCAN single point with density of states (16 atoms, 280 k-points, 1,560-point k-mesh for the density of states): 2.2 min on 16 vCPUs (Intel Xeon)."]}}